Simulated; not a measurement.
{"material": "YCu₂ on c-BN(001)", "family": "contacts to nitride semiconductors", "design": {"semiconductor": "c-BN", "face": "(001)", "contact": "YCu2"}, "name": "YCu₂ on c-BN(001)", "semiconductor": "c-BN", "semiconductor_face": "(001)", "contact": "YCu2", "contact_structure": "relaxed from COD 2310298", "contact_space_group": "Imma", "spin": "none, so any magnetic order is left out", "terminating_element": null, "segregated_element": null, "method": "Periodic cells of alternating semiconductor and contact, each with two interfaces and its own orientation of the contact, which takes the strain. The learned potential PET-MAD chose each cell's endings and arrangement. Our DFT code then relaxed all but the semiconductor's middle in r²SCAN (PAW, 480 eV). A barrier joins r²SCAN's Fermi level to the bulk's HSE06 band edges through the electrostatic potential in that middle, with spin–orbit coupling in the valence edge. It and the interface energy are means of the cell's two interfaces. The interface energy is against the bulk semiconductor and the strained contact, whose strain energy is the learned potential's, at the chemical potentials given, which are in the middle of any range that is left free, and against the pure element for any added atoms. That with no reservoir has each cell at the potentials that favour it least, of those that the two crystals allow. A relaxation has settled once its forces are under 0.12 eV/Å and the next step promises under 0.03 eV, or once they are under 0.35 eV/Å and two steps have gained under 0.03 eV.", "check_against_measurements": {"summary": "This method failed its comparison with measurements on such contacts. Against published electron barriers of 13 contacts on GaN and AlN, it was 1.16 eV off (root mean square), though studies of n-type and p-type layers differ by more than that among themselves. Within one study, the difference between two contacts was 1.00 eV off, which is worse than the 0.42 eV of predicting none. AlGaN₂, BN, most compounds and interface energies are unchecked. That comparison came before the search was made to favour stoichiometric faces, and a rerun of most of its cases was still worse than predicting none. The calculated gaps of GaN and AlN are 3.15 and 5.61 eV, against a measured 3.43 (Liu et al., MRS Proceedings) and 6.02 (Physical Review B 82, 075208, 2010). So these values are this method's, and aren't known to be a real contact's.", "properties": {}}, "notes": ["every interface is clean and at 0 K; the search lets the outer 3 to 4 Å of each crystal mix, which for a reactive metal can take up most or all of the contact, as that may be only 11 Å thick", "the search is short and can miss the lowest arrangement, and the barriers have no image lowering or band bending", "the k-mesh is shifted to leave out the zone's centre, so states at a band's very edge aren't sampled; a negative barrier means that the Fermi level lies in the band, and its size is rough", "VASP supplied the band edges' small steps from the k-mesh to the true extrema, and the spin–orbit shift", "in choosing the cells, any more or less N than a stoichiometric face has was priced at whichever end of the semiconductor's range of chemical potentials favours it least"], "electron_barrier_eV": 3.8, "hole_barrier_eV": 1.98, "hse06_band_gap_eV": 5.78, "interface_energy_J_per_m2": 3.07, "interface_energy_with_no_reservoir_J_per_m2": 3.28, "values_are": "means over the cells", "cells_without_a_result": 0, "barrier_standard_error_eV": 0.3, "barrier_standard_error_is": "from the difference between a cell's two interfaces", "chemical_potentials_against_the_elements_eV": {"B": -1.32, "N": -1.32, "Y": -0.39, "Cu": -0.19}, "cells": [{"contact_face": "(121)", "contact_strains_percent": [-0.3, -7.0], "area_angstrom2": 39.2, "formula": "B54Cu19N54Y10", "electron_barrier_eV": 4.08, "hole_barrier_eV": 1.7, "interface_energy_J_per_m2": 2.99, "k_mesh": [6, 4, 1], "largest_force_eV_per_angstrom": 0.336, "relaxation_settled": true, "thickest_mixed_layer_angstrom": 0.0, "contact_atoms": 29, "contact_atoms_over_3.6_angstrom_from_the_semiconductors": 19, "structure_from_the_learned_potential": {"lattice_angstrom": [[-5.11, 0.0, 0.0], [-2.555, -7.665, 0.0], [0.673, 2.834, 29.744]], "species": ["Y", "Cu", "Cu", "Cu", "Cu", "Cu", "Cu", "Y", "Y", "B", "B", "B", "N", "N", "N", "N", "N", "N", "B", "B", "B", "B", "B", "B", "N", "N", "N", "N", "N", "N", "B", "B", "B", "B", "B", "B", "N", "N", "N", "N", "N", "N", "B", "B", "B", "B", "B", "B", "N", "N", "N", "N", "N", "N", "B", "B", "B", "B", "B", "B", "N", "N", "N", "N", "N", "N", "B", "B", "B", "B", "B", "B", "N", "N", "N", "N", "N", "N", "B", "B", "B", "B", "B", "B", "N", "N", "N", "N", "N", "N", "B", "B", "B", "B", "B", "B", "N", "N", "N", "N", "N", "N", "B", "B", "B", "B", "B", "B", "N", "N", "N", "N", "N", "N", "B", "B", "B", "Y", "Y", "Cu", "Cu", "Cu", "Cu", "Cu", "Y", "Cu", "Y", "Cu", "Cu", "Cu", "Y", "Y", "Cu", "Cu", "Cu", "Cu", "Y"], "cartesian_positions_angstrom": [[-1.379, -3.262, -11.483], [-5.04, -0.814, -10.719], [-4.003, -4.363, -10.615], [-6.073, -5.327, -9.648], [-3.068, -2.278, -9.282], [-1.388, -0.086, -8.909], [-6.456, -7.569, -8.794], [-5.518, -2.539, -8.086], [-3.704, -5.194, -7.761], [-5.147, -7.628, -7.155], [-2.806, -2.544, -7.132], [-2.547, -7.644, -7.103], [-2.58, -1.279, -6.361], [-2.551, -3.738, -6.359], [-5.074, -3.846, -6.334], [-5.076, -6.473, -6.272], [-5.137, -1.198, -6.264], [-2.558, -6.439, -6.265], [-6.343, -3.839, -5.509], [-3.872, -3.822, -5.446], [-6.371, -6.365, -5.443], [-1.276, -1.267, -5.386], [-3.878, -1.264, -5.387], [-3.827, -6.416, -5.379], [-6.386, -5.101, -4.533], [-1.274, -2.552, -4.522], [-3.841, -2.548, -4.515], [-3.824, -5.108, -4.508], [-6.377, -7.663, -4.494], [-1.286, -0.013, -4.472], [-5.11, -5.105, -3.614], [-5.114, -2.556, -3.608], [-2.55, -5.107, -3.616], [-2.555, -2.557, -3.615], [-2.558, -0.002, -3.593], [0.008, -0.0, -3.598], [-5.11, -3.832, -2.71], [-5.11, -1.278, -2.71], [-2.555, -3.832, -2.71], [-2.555, -1.278, -2.71], [-5.11, -6.387, -2.71], [-2.555, -6.387, -2.71], [-3.832, -6.387, -1.807], [-3.832, -3.832, -1.807], [-6.387, -6.387, -1.807], [-1.278, -3.832, -1.807], [-1.278, -1.278, -1.807], [-3.832, -1.278, -1.807], [-3.832, -5.11, -0.903], [-3.832, -2.555, -0.903], [-6.387, -5.11, -0.903], [-1.278, -2.555, -0.903], [-1.278, 0.0, -0.903], [-3.832, 0.0, -0.903], [0.0, 0.0, 0.0], [-2.555, -5.11, 0.0], [-2.555, 0.0, 0.0], [-5.11, -5.11, 0.0], [-5.11, -2.555, 0.0], [-2.555, -2.555, 0.0], [-2.555, -6.387, 0.903], [-2.555, -3.832, 0.903], [-5.11, -6.387, 0.903], [-5.11, -3.832, 0.903], [-5.11, -1.278, 0.903], [-2.555, -1.278, 0.903], [-3.832, -1.278, 1.807], [-6.387, -6.387, 1.807], [-1.278, -1.278, 1.807], [-3.832, -6.387, 1.807], [-3.832, -3.832, 1.807], [-1.278, -3.832, 1.807], [-3.832, 0.0, 2.71], [-6.387, -5.11, 2.71], [-1.278, 0.0, 2.71], [-3.832, -5.11, 2.71], [-3.832, -2.555, 2.71], [-1.278, -2.555, 2.71], [-2.555, -2.561, 3.61], [-2.554, 0.005, 3.614], [-5.109, -2.554, 3.611], [0.0, 0.001, 3.615], [-2.553, -5.1, 3.611], [-5.11, -5.109, 3.61], [-2.547, -6.376, 4.51], [-2.549, -1.284, 4.51], [-5.105, -6.379, 4.51], [-5.104, -1.283, 4.509], [-5.109, -3.833, 4.519], [-2.549, -3.831, 4.519], [-3.827, -6.374, 5.403], [-1.268, -1.29, 5.406], [-3.829, -1.282, 5.407], [-6.378, -6.372, 5.415], [-3.824, -3.833, 5.426], [-6.388, -3.841, 5.43], [-3.823, -7.664, 6.266], [-6.376, -7.663, 6.289], [-3.829, -5.11, 6.315], [-3.831, -2.541, 6.323], [-1.273, -2.573, 6.322], [-6.389, -5.108, 6.346], [-2.545, -7.65, 7.175], [-5.096, -7.652, 7.171], [-5.097, -2.554, 7.251], [-2.562, -2.55, 7.251], [-2.549, -5.128, 7.266], [-5.113, -5.125, 7.264], [-5.145, -1.262, 8.1], [-2.498, -1.258, 8.1], [-2.588, -6.417, 8.105], [-5.047, -6.422, 8.1], [-5.06, -3.835, 8.153], [-2.612, -3.834, 8.154], [-1.265, -0.965, 8.809], [-3.841, -3.859, 8.934], [-3.812, -6.612, 8.92], [-3.817, 0.002, 9.598], [-1.291, -3.511, 10.007], [-4.048, -5.367, 10.588], [-1.246, -0.193, 10.731], [-3.785, -3.091, 11.063], [-2.652, -1.287, 12.276], [-5.604, -4.905, 12.643], [-5.225, -2.077, 13.25], [-2.596, -3.563, 13.18], [-3.164, -6.326, 13.042], [-5.747, -7.209, 13.838], [-4.264, -4.282, 14.871], [-4.961, -0.263, 15.503], [-2.677, -1.751, 15.684], [-1.699, -5.133, 15.816], [-4.344, -6.554, 15.819], [-5.281, -2.612, 16.372], [-5.8, -7.2, 17.658], [-1.777, -3.25, 18.29], [-4.339, -4.569, 18.201]]}, "structure_relaxed_in_r2scan": {"lattice_angstrom": [[-5.11, 0.0, 0.0], [-2.555, -7.665, 0.0], [0.793, 2.951, 29.77]], "species": ["Y", "Cu", "Cu", "Cu", "Cu", "Cu", "Cu", "Y", "Y", "B", "B", "B", "N", "N", "N", "N", "N", "N", "B", "B", "B", "B", "B", "B", "N", "N", "N", "N", "N", "N", "B", "B", "B", "B", "B", "B", "N", "N", "N", "N", "N", "N", "B", "B", "B", "B", "B", "B", "N", "N", "N", "N", "N", "N", "B", "B", "B", "B", "B", "B", "N", "N", "N", "N", "N", "N", "B", "B", "B", "B", "B", "B", "N", "N", "N", "N", "N", "N", "B", "B", "B", "B", "B", "B", "N", "N", "N", "N", "N", "N", "B", "B", "B", "B", "B", "B", "N", "N", "N", "N", "N", "N", "B", "B", "B", "B", "B", "B", "N", "N", "N", "N", "N", "N", "B", "B", "B", "Y", "Y", "Cu", "Cu", "Cu", "Cu", "Cu", "Y", "Cu", "Y", "Cu", "Cu", "Cu", "Y", "Y", "Cu", "Cu", "Cu", "Cu", "Y"], "cartesian_positions_angstrom": [[-1.384, -3.244, -11.504], [-5.122, -0.788, -10.736], [-4.02, -4.354, -10.626], [-6.092, -5.315, -9.693], [-3.148, -2.245, -9.319], [-1.394, -0.082, -8.903], [-6.48, -7.532, -8.828], [-5.601, -2.531, -8.023], [-3.722, -5.175, -7.74], [-5.051, -7.64, -7.146], [-2.882, -2.547, -7.113], [-2.651, -7.647, -7.081], [-2.581, -1.281, -6.378], [-2.538, -3.733, -6.377], [-5.068, -3.842, -6.35], [-5.086, -6.474, -6.298], [-5.135, -1.206, -6.272], [-2.548, -6.429, -6.294], [-6.342, -3.841, -5.494], [-3.872, -3.818, -5.436], [-6.375, -6.373, -5.451], [-1.273, -1.285, -5.382], [-3.888, -1.259, -5.385], [-3.829, -6.41, -5.384], [-6.387, -5.108, -4.541], [-1.272, -2.555, -4.524], [-3.844, -2.545, -4.52], [-3.818, -5.108, -4.52], [-6.379, -7.666, -4.501], [-1.291, -0.013, -4.483], [-5.11, -5.105, -3.623], [-5.114, -2.557, -3.605], [-2.547, -5.108, -3.619], [-2.555, -2.558, -3.617], [-2.561, -0.001, -3.595], [0.002, -0.0, -3.6], [-5.11, -3.832, -2.71], [-5.11, -1.278, -2.71], [-2.555, -3.832, -2.71], [-2.555, -1.278, -2.71], [-5.11, -6.387, -2.71], [-2.555, -6.387, -2.71], [-3.832, -6.387, -1.807], [-3.832, -3.832, -1.807], [-6.387, -6.387, -1.807], [-1.278, -3.832, -1.807], [-1.278, -1.278, -1.807], [-3.832, -1.278, -1.807], [-3.832, -5.11, -0.903], [-3.832, -2.555, -0.903], [-6.387, -5.11, -0.903], [-1.278, -2.555, -0.903], [-1.278, 0.0, -0.903], [-3.832, 0.0, -0.903], [0.0, 0.0, 0.0], [-2.555, -5.11, 0.0], [-2.555, 0.0, 0.0], [-5.11, -5.11, 0.0], [-5.11, -2.555, 0.0], [-2.555, -2.555, 0.0], [-2.555, -6.387, 0.903], [-2.555, -3.832, 0.903], [-5.11, -6.387, 0.903], [-5.11, -3.832, 0.903], [-5.11, -1.278, 0.903], [-2.555, -1.278, 0.903], [-3.832, -1.278, 1.807], [-6.387, -6.387, 1.807], [-1.278, -1.278, 1.807], [-3.832, -6.387, 1.807], [-3.832, -3.832, 1.807], [-1.278, -3.832, 1.807], [-3.832, 0.0, 2.71], [-6.387, -5.11, 2.71], [-1.278, 0.0, 2.71], [-3.832, -5.11, 2.71], [-3.832, -2.555, 2.71], [-1.278, -2.555, 2.71], [-2.555, -2.56, 3.612], [-2.556, 0.007, 3.61], [-5.11, -2.564, 3.616], [0.0, -0.003, 3.612], [-2.554, -5.105, 3.613], [-5.111, -5.104, 3.612], [-2.549, -6.383, 4.512], [-2.558, -1.279, 4.504], [-5.12, -6.376, 4.517], [-5.109, -1.285, 4.516], [-5.113, -3.838, 4.531], [-2.554, -3.834, 4.522], [-3.834, -6.377, 5.404], [-1.283, -1.284, 5.407], [-3.829, -1.288, 5.41], [-6.39, -6.375, 5.424], [-3.83, -3.84, 5.434], [-6.392, -3.835, 5.438], [-3.834, -7.662, 6.28], [-6.389, -7.669, 6.308], [-3.84, -5.117, 6.326], [-3.84, -2.545, 6.329], [-1.28, -2.567, 6.333], [-6.389, -5.109, 6.352], [-2.557, -7.646, 7.172], [-5.105, -7.645, 7.18], [-5.11, -2.554, 7.244], [-2.566, -2.558, 7.243], [-2.558, -5.128, 7.261], [-5.119, -5.128, 7.265], [-5.154, -1.27, 8.1], [-2.506, -1.281, 8.12], [-2.588, -6.415, 8.113], [-5.071, -6.409, 8.129], [-5.08, -3.832, 8.159], [-2.63, -3.831, 8.159], [-1.267, -0.957, 8.771], [-3.859, -3.833, 8.947], [-3.818, -6.576, 8.905], [-3.837, -0.044, 9.556], [-1.33, -3.572, 9.967], [-4.184, -5.366, 10.617], [-1.248, -0.148, 10.689], [-3.806, -3.137, 11.104], [-2.623, -1.214, 12.278], [-5.621, -4.825, 12.704], [-5.206, -1.995, 13.211], [-2.578, -3.456, 13.227], [-3.184, -6.243, 12.998], [-5.778, -7.136, 13.82], [-4.216, -4.152, 14.923], [-5.032, -0.191, 15.439], [-2.681, -1.593, 15.742], [-1.667, -5.045, 15.817], [-4.325, -6.415, 15.826], [-5.289, -2.502, 16.36], [-5.674, -7.035, 17.742], [-1.706, -3.113, 18.295], [-4.283, -4.422, 18.237]]}}, {"contact_face": "(112)", "contact_strains_percent": [0.5, -5.8], "area_angstrom2": 39.2, "formula": "B56Cu17N57Y10", "electron_barrier_eV": 3.53, "hole_barrier_eV": 2.25, "interface_energy_J_per_m2": 3.14, "rough_electron_barriers_at_the_semiconductors_upper_and_lower_faces_from_the_field_in_its_middle_eV": [2.93, 4.13], "k_mesh": [6, 4, 1], "largest_force_eV_per_angstrom": 0.289, "relaxation_settled": true, "thickest_mixed_layer_angstrom": 0.2, "contact_atoms": 27, "contact_atoms_over_3.6_angstrom_from_the_semiconductors": 16, "structure_from_the_learned_potential": {"lattice_angstrom": [[-5.11, 0.0, 0.0], [-2.555, -7.665, 0.0], [-0.192, 2.672, 29.953]], "species": ["Cu", "Y", "Cu", "Cu", "Cu", "Y", "Y", "B", "B", "B", "N", "N", "N", "N", "N", "N", "B", "B", "B", "B", "B", "B", "N", "N", "N", "N", "N", "N", "B", "B", "B", "B", "B", "B", "N", "N", "N", "N", "N", "N", "B", "B", "B", "B", "B", "B", "N", "N", "N", "N", "N", "N", "B", "B", "B", "B", "B", "B", "N", "N", "N", "N", "N", "N", "B", "B", "B", "B", "B", "B", "N", "N", "N", "N", "N", "N", "B", "B", "B", "B", "B", "B", "N", "N", "N", "N", "N", "N", "B", "B", "B", "B", "B", "B", "N", "N", "N", "N", "N", "N", "B", "B", "B", "B", "B", "B", "N", "N", "N", "N", "N", "N", "B", "B", "B", "B", "B", "N", "N", "Y", "N", "Cu", "Cu", "Y", "Cu", "Cu", "Cu", "Y", "Cu", "Y", "Cu", "Cu", "Y", "Cu", "Cu", "Y", "Cu", "Cu", "Y", "Cu"], "cartesian_positions_angstrom": [[-6.405, -7.115, -10.66], [-3.929, -2.603, -10.51], [-2.799, -5.3, -10.625], [-5.722, -5.07, -9.274], [-1.345, -2.504, -8.922], [-3.086, -5.017, -7.966], [-3.758, -0.118, -7.764], [-5.431, -5.116, -7.148], [-5.427, -2.53, -7.094], [-2.245, -2.514, -7.06], [-5.11, -3.848, -6.396], [-5.125, -6.302, -6.371], [-2.536, -6.415, -6.345], [-5.076, -1.371, -6.288], [-2.544, -1.312, -6.275], [-2.549, -3.736, -6.25], [-3.804, -6.392, -5.507], [-6.435, -6.38, -5.452], [-1.256, -1.243, -5.43], [-3.821, -1.315, -5.405], [-3.822, -3.812, -5.408], [-1.316, -3.83, -5.364], [-3.836, -7.646, -4.53], [-3.83, -5.104, -4.53], [-3.828, 0.002, -4.517], [-6.395, -5.11, -4.507], [-1.267, -2.556, -4.488], [-3.843, -2.564, -4.484], [-5.105, -5.112, -3.617], [-5.111, -2.554, -3.598], [-2.564, -5.112, -3.611], [-2.556, -2.557, -3.601], [-2.556, 0.004, -3.617], [0.0, 0.004, -3.619], [-5.11, -3.832, -2.71], [-5.11, -1.278, -2.71], [-2.555, -3.832, -2.71], [-2.555, -1.278, -2.71], [-5.11, -6.387, -2.71], [-2.555, -6.387, -2.71], [-3.832, -6.387, -1.807], [-3.832, -3.832, -1.807], [-6.387, -6.387, -1.807], [-1.278, -3.832, -1.807], [-1.278, -1.278, -1.807], [-3.832, -1.278, -1.807], [-3.832, -5.11, -0.903], [-3.832, -2.555, -0.903], [-6.387, -5.11, -0.903], [-1.278, -2.555, -0.903], [-1.278, 0.0, -0.903], [-3.832, 0.0, -0.903], [0.0, 0.0, 0.0], [-2.555, -5.11, 0.0], [-2.555, 0.0, 0.0], [-5.11, -5.11, 0.0], [-5.11, -2.555, 0.0], [-2.555, -2.555, 0.0], [-2.555, -6.387, 0.903], [-2.555, -3.832, 0.903], [-5.11, -6.387, 0.903], [-5.11, -3.832, 0.903], [-5.11, -1.278, 0.903], [-2.555, -1.278, 0.903], [-3.832, -1.278, 1.807], [-6.387, -6.387, 1.807], [-1.278, -1.278, 1.807], [-3.832, -6.387, 1.807], [-3.832, -3.832, 1.807], [-1.278, -3.832, 1.807], [-3.832, 0.0, 2.71], [-6.387, -5.11, 2.71], [-1.278, 0.0, 2.71], [-3.832, -5.11, 2.71], [-3.832, -2.555, 2.71], [-1.278, -2.555, 2.71], [-2.553, -2.557, 3.608], [-2.556, 0.0, 3.606], [-5.111, -2.552, 3.609], [0.003, -0.0, 3.607], [-2.555, -5.112, 3.602], [-5.108, -5.111, 3.604], [-2.554, -3.835, 4.513], [-5.117, -3.832, 4.511], [-5.112, -6.385, 4.509], [-5.113, -1.279, 4.516], [-2.555, -6.386, 4.504], [-2.557, -1.28, 4.509], [-3.836, -3.84, 5.403], [-3.83, -6.384, 5.403], [-3.83, -1.269, 5.4], [-6.391, -6.384, 5.405], [-6.388, -3.834, 5.417], [-1.282, -1.275, 5.41], [-1.277, -0.005, 6.3], [-3.832, 0.004, 6.299], [-3.843, -5.097, 6.308], [-6.392, -5.103, 6.327], [-3.832, -2.563, 6.32], [-1.279, -2.564, 6.336], [-7.652, -7.646, 7.186], [-2.565, -2.536, 7.208], [-5.122, -7.643, 7.198], [-2.565, -5.136, 7.216], [-5.093, -2.545, 7.2], [-5.122, -5.146, 7.224], [-2.62, -6.376, 8.067], [-5.11, -6.378, 8.105], [-2.543, -1.277, 8.119], [-5.07, -1.275, 8.11], [-5.111, -3.867, 8.172], [-2.578, -3.855, 8.208], [-3.863, -6.58, 8.825], [-1.282, -3.536, 8.922], [-3.8, -1.261, 8.971], [-1.224, -1.242, 9.046], [-3.848, -4.014, 9.08], [-3.768, -7.549, 9.869], [-1.21, -2.538, 9.917], [-6.6, -6.529, 10.112], [-3.741, -1.045, 10.365], [-4.416, -2.79, 10.727], [-3.905, -5.114, 11.016], [-1.831, -1.144, 11.571], [-6.146, -4.088, 11.869], [-4.478, -0.829, 13.126], [-3.432, -6.501, 13.119], [-3.521, -3.624, 13.413], [-6.03, -2.725, 14.022], [-6.017, -5.819, 14.092], [-2.35, -0.774, 14.448], [-3.493, -5.667, 15.57], [-5.005, -0.673, 15.918], [-5.027, -3.841, 16.079], [-5.0, -7.39, 16.712], [-2.432, -2.855, 16.65], [-6.625, -5.616, 17.105], [-5.139, -2.627, 18.3], [-4.074, -5.378, 18.625], [-1.555, -0.755, 18.751]]}, "structure_relaxed_in_r2scan": {"lattice_angstrom": [[-5.11, 0.0, 0.0], [-2.555, -7.665, 0.0], [-0.199, 2.539, 29.996]], "species": ["Cu", "Y", "Cu", "Cu", "Cu", "Y", "Y", "B", "B", "B", "N", "N", "N", "N", "N", "N", "B", "B", "B", "B", "B", "B", "N", "N", "N", "N", "N", "N", "B", "B", "B", "B", "B", "B", "N", "N", "N", "N", "N", "N", "B", "B", "B", "B", "B", "B", "N", "N", "N", "N", "N", "N", "B", "B", "B", "B", "B", "B", "N", "N", "N", "N", "N", "N", "B", "B", "B", "B", "B", "B", "N", "N", "N", "N", "N", "N", "B", "B", "B", "B", "B", "B", "N", "N", "N", "N", "N", "N", "B", "B", "B", "B", "B", "B", "N", "N", "N", "N", "N", "N", "B", "B", "B", "B", "B", "B", "N", "N", "N", "N", "N", "N", "B", "B", "B", "B", "B", "N", "N", "Y", "N", "Cu", "Cu", "Y", "Cu", "Cu", "Cu", "Y", "Cu", "Y", "Cu", "Cu", "Y", "Cu", "Cu", "Y", "Cu", "Cu", "Y", "Cu"], "cartesian_positions_angstrom": [[-6.398, -7.1, -10.626], [-3.926, -2.567, -10.495], [-2.779, -5.257, -10.618], [-5.731, -5.032, -9.276], [-1.362, -2.502, -8.88], [-3.094, -5.004, -7.948], [-3.765, -0.11, -7.754], [-5.464, -5.114, -7.119], [-5.328, -2.538, -7.14], [-2.35, -2.518, -7.074], [-5.095, -3.842, -6.394], [-5.12, -6.297, -6.381], [-2.538, -6.402, -6.356], [-5.089, -1.381, -6.307], [-2.554, -1.308, -6.29], [-2.544, -3.737, -6.251], [-3.808, -6.398, -5.503], [-6.437, -6.379, -5.447], [-1.267, -1.236, -5.451], [-3.83, -1.33, -5.4], [-3.809, -3.819, -5.39], [-1.32, -3.827, -5.358], [-3.831, -7.655, -4.537], [-3.829, -5.11, -4.535], [-3.832, -0.007, -4.532], [-6.391, -5.106, -4.508], [-1.268, -2.548, -4.499], [-3.845, -2.569, -4.475], [-5.101, -5.113, -3.618], [-5.119, -2.554, -3.599], [-2.564, -5.111, -3.613], [-2.552, -2.557, -3.602], [-2.558, 0.003, -3.63], [0.002, 0.004, -3.626], [-5.11, -3.832, -2.71], [-5.11, -1.278, -2.71], [-2.555, -3.832, -2.71], [-2.555, -1.278, -2.71], [-5.11, -6.387, -2.71], [-2.555, -6.387, -2.71], [-3.832, -6.387, -1.807], [-3.832, -3.832, -1.807], [-6.387, -6.387, -1.807], [-1.278, -3.832, -1.807], [-1.278, -1.278, -1.807], [-3.832, -1.278, -1.807], [-3.832, -5.11, -0.903], [-3.832, -2.555, -0.903], [-6.387, -5.11, -0.903], [-1.278, -2.555, -0.903], [-1.278, 0.0, -0.903], [-3.832, 0.0, -0.903], [0.0, 0.0, 0.0], [-2.555, -5.11, 0.0], [-2.555, 0.0, 0.0], [-5.11, -5.11, 0.0], [-5.11, -2.555, 0.0], [-2.555, -2.555, 0.0], [-2.555, -6.387, 0.903], [-2.555, -3.832, 0.903], [-5.11, -6.387, 0.903], [-5.11, -3.832, 0.903], [-5.11, -1.278, 0.903], [-2.555, -1.278, 0.903], [-3.832, -1.278, 1.807], [-6.387, -6.387, 1.807], [-1.278, -1.278, 1.807], [-3.832, -6.387, 1.807], [-3.832, -3.832, 1.807], [-1.278, -3.832, 1.807], [-3.832, 0.0, 2.71], [-6.387, -5.11, 2.71], [-1.278, 0.0, 2.71], [-3.832, -5.11, 2.71], [-3.832, -2.555, 2.71], [-1.278, -2.555, 2.71], [-2.556, -2.556, 3.606], [-2.555, -0.001, 3.608], [-5.11, -2.555, 3.608], [-0.0, 0.007, 3.607], [-2.554, -5.108, 3.608], [-5.11, -5.11, 3.607], [-2.552, -3.829, 4.514], [-5.113, -3.832, 4.513], [-5.111, -6.387, 4.512], [-5.11, -1.276, 4.512], [-2.56, -6.382, 4.513], [-2.554, -1.282, 4.516], [-3.834, -3.84, 5.406], [-3.835, -6.382, 5.416], [-3.832, -1.269, 5.404], [-6.391, -6.381, 5.41], [-6.387, -3.84, 5.418], [-1.277, -1.27, 5.411], [-1.28, -0.008, 6.308], [-3.83, 0.005, 6.306], [-3.843, -5.092, 6.314], [-6.389, -5.106, 6.328], [-3.823, -2.56, 6.321], [-1.269, -2.56, 6.333], [-7.649, -7.636, 7.204], [-2.554, -2.538, 7.208], [-5.127, -7.647, 7.216], [-2.561, -5.136, 7.22], [-5.086, -2.538, 7.206], [-5.124, -5.146, 7.237], [-2.612, -6.368, 8.075], [-5.12, -6.384, 8.114], [-2.534, -1.286, 8.12], [-5.066, -1.269, 8.117], [-5.107, -3.86, 8.172], [-2.565, -3.847, 8.198], [-3.863, -6.561, 8.823], [-1.273, -3.531, 8.914], [-3.786, -1.309, 8.975], [-1.221, -1.229, 9.044], [-3.846, -3.939, 9.082], [-3.751, -7.539, 9.873], [-1.209, -2.54, 9.905], [-6.613, -6.55, 10.11], [-3.727, -1.036, 10.359], [-4.442, -2.763, 10.801], [-3.904, -5.116, 11.007], [-1.831, -1.168, 11.574], [-6.121, -4.171, 11.906], [-4.459, -0.918, 13.098], [-3.382, -6.548, 13.168], [-3.511, -3.686, 13.421], [-6.021, -2.754, 14.024], [-5.97, -5.858, 14.151], [-2.383, -0.857, 14.454], [-3.466, -5.663, 15.618], [-5.019, -0.688, 15.904], [-5.01, -3.833, 16.095], [-5.019, -7.445, 16.718], [-2.424, -2.864, 16.671], [-6.603, -5.663, 17.159], [-5.149, -2.686, 18.338], [-4.075, -5.441, 18.657], [-1.556, -0.801, 18.769]]}}], "notes_on_the_results": {"notes": ["in cell 2 one or more of the contact's atoms have at least four N neighbours, as in their nitride, which the mixed layer's thickness can miss; the barrier is that of this reacted interface", "the search could add or remove atoms at the chemical potentials given, as if from a reservoir, and the interface energy includes what that gained; had the two crystals been their only source, with pure elements left over, the same cells would give 3.28 J/m², or less if those elements reacted in turn"]}, "run_times": ["structure search with the learned potential PET-MAD, 2 runs (137 to 140 atoms): 725 to 1,164 s each on 16 vCPUs (AMD EPYC, Intel Xeon).", "r²SCAN relaxation in our DFT code, 2 runs (137 to 140 atoms): 213 to 315 s each on 16 vCPUs (AMD EPYC).", "r²SCAN single point in our DFT code (137 atoms): 305 s on 16 vCPUs (AMD EPYC).", "r²SCAN single point in our DFT code (140 atoms): 87 s on 16 vCPUs (AMD EPYC)."]}